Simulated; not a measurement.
{"fragment": "CH3N(CH3)CH2C(CH3)O", "formula": "C5H11NO", "covered_by": "dmap*, 4 in the cell, or 2.4 a nm²", "abbreviations": {"dmap": "1-dimethylamino-2-propoxide, C5H12NO"}, "face": "NiAl(110)", "about": "Part of a network of reactions for the thermal atomic layer deposition of NiAl on itself. The slab was cut from the crystal at rev-vdW-DF2's lattice (a = 2.881 Å), and is 6.2 Å thick, with its lowest 50% of atoms held and Al and Ni outermost. In rev-vdW-DF2 it had the lowest surface energy of 8 endings of 5 low-index faces that aren't polar, each in its smallest cell, at chemical potentials midway between those of the film's equilibria with its two neighbouring solids. In rev-vdW-DF2's tests of this slab with Cl, CO and an adatom, a finer k-mesh than the energies' moved an energy of adsorption by up to 0.02 eV (1.2%), a wider cell (where the site was the same) by 0.01 eV (1.1%), and more held layers by 0.04 eV (2.9%), where the percentages are of those energies' mean size.", "method": "Plane-wave PAW DFT in our DFT code. rev-vdW-DF2 made the structures and vibrations, from starts that learned potentials proposed, and r²SCAN+rVV10, optB88-vdW and RPBE are single points on those structures. optB88-vdW is close kin to rev-vdW-DF2, so their agreement shows little. RPBE has no dispersion, so it binds large fragments too weakly, to the slab and to each other. A star marks what is adsorbed. Energies are electronic, with no zero-point energy unless they say so. PET-MAD ran with D3 dispersion. The slab is Al56Ni56, with its lowest 56 atoms held, in a cell of 1.64 nm² by 27.5 Å, with a dipole correction. Its k-mesh is 2×2 shifted for structures and 3×3 for energies, which are extrapolated from a Gaussian smearing of 0.2 eV. Each energy had a search for lower electronic states. rev-vdW-DF2's also tested for a magnet, and the other methods have spin only where it found one. In a bond or a structure the slab's atoms are marked (s) and the layer's (l), and z is from the slab's highest atom under the layer alone. Atoms count as bonded within 1.22 times the sum of their covalent radii plus 0.1 Å, and hollows of different stacking aren't told apart. Wavenumbers are with the slab held still, so by the reduced mass the stretch of a bond to one of its atoms is too low, by up to about half where that atom is much the lighter. The layer is held still too, so the stretch of a heavy atom's bond to one of its light atoms can be several times too low. The layer's copies are spectators, and whatever the equation names is added to them. Every structure has that same count, which stay whole on the slab but are arranged anew, and its energy is taken against the layer alone, as its own search arranged it, which needn't be the lowest way. What is added can squeeze the spectators into the rest of a small cell, which can cost more than on a wide face at this coverage. Only a metal atom that is added, bare or in a complex, may bond to spectators, and not if one of its ligands is their like. Any other bond to one counts as another species, and so as another step. Whether such a layer would form, or last at a process's temperature, isn't tested here.", "the_layer_alone_in_rev-vdW-DF2": {"copies_by_their_bonds": {"N to 1 Al; O to 1 Al and 1 Ni": 2, "N to 1 Al; O to 1 Al": 1, "O to 2 Al": 1}}, "known_errors": ["Against 9 binding energies of H, O and small molecules on Ru, Rh and Ir, derived from measurements, the mean absolute error was 0.33 eV (29% of the mean size) in rev-vdW-DF2, 0.49 (43%) in r²SCAN+rVV10, 0.33 (29%) in optB88-vdW and 0.29 (25%) in RPBE. In rev-vdW-DF2, all of them were too strong. RPBE's error is mostly that of NH₃ and two alkanes, which it binds too weakly or not at all. In rev-vdW-DF2, 7 differences between them of over 0.2 eV (0.61 on average) were 25% off, and 100% had the right sign. So rev-vdW-DF2 missed our pass mark (0.2 eV and 25%, with differences under 50% off and 85% right in sign). Trends between faces are barely tested. No measured case had a halogen, a precursor or a large ligand, or was on Mo or a compound.", "That check is of clean faces. Among spectators only two values were checked, water's binding among O on Ru and CO's barrier to burning among O on Rh (with 0.44 of a layer, against the measured 0.5), and the mean absolute error was 0.18 eV (20% of the mean size) in rev-vdW-DF2, 0.33 (37%) in r²SCAN+rVV10, 0.18 (21%) in optB88-vdW and 0.27 (30%) in RPBE. These are too few for a pass.", "A lower arrangement may exist. A fragment that is no step's reactant has seldom had such a start.", "Of 161 random states and tops on covered faces, a search twice as long from another seed found one lower by over 0.1 eV for 29 (18%), by 1.12 eV at most, and only a higher one for 25. It found one for 1 of the 2 that had none.", "In 14 random cases with no spin in the narrower cells, VASP's r²SCAN+rVV10 gave the saddles' heights over their two ends within 0.008 eV of this program's on average (1.0% of their mean size), and 0.04 eV at worst."], "search": "The learned potential PET-MAD relaxed 70 starts, and then 32 changes to the lowest. Some were set aside, as two spectators came within bonding distance (2 starts); a spectator broke up (2 starts). Another learned potential relaxed the lowest again. DFT relaxed 4 of the proposed structures.", "reaction": "CH3N(CH3)CH2C(CH3)O(g) → CH3N(CH3)CH2C(CH3)O*", "its_energy_eV": {"covered": {"rev-vdW-DF2": -0.49, "r²SCAN+rVV10": -0.42, "optB88-vdW": -0.72, "RPBE": 0.04, "range": "0.76 eV, 182% of their mean size (0.30 eV without RPBE)", "signs": "differ, but only by RPBE's"}, "clean": {"rev-vdW-DF2": -1.59, "r²SCAN+rVV10": -1.77, "optB88-vdW": -1.7, "RPBE": 0.18}}, "rise_from_the_clean_face_eV": {"rev-vdW-DF2": 1.1, "r²SCAN+rVV10": 1.35, "optB88-vdW": 0.98, "RPBE": -0.14, "range": "1.49 eV, 167% of their mean size (0.37 eV without RPBE)", "signs": "differ, but only by RPBE's"}, "in_rev-vdW-DF2": {"bonded": "it lies clear of the slab", "bonded_on_the_clean_face": "C to 1 Ni; O to 2 Al; N to 1 Al", "bonds_to_the_slab_Å": "none, and the nearest contact is 5.79 Å", "own_bonds_Å": {"C1–C5": 1.51, "C5–O6": 1.22, "C5–C7": 1.52, "C7–N10": 1.44, "N10–C11": 1.46, "N10–C15": 1.46}, "bader_charge_e": -0.02, "bader_charges_e": {"C1": -0.02, "C5": 0.98, "O6": -1.12, "C7": 0.33, "N10": -0.95, "C11": 0.33, "C15": 0.34}, "work_function_eV": {"the_layer_alone": 2.76, "with_it": 2.44}, "wavenumbers_cm-1": "31 40 41 51 58 63 84 99 134 192 248 269 335 360 365 451 464 588 805 821 856 949 1021 1032 1051 1084 1132 1136 1175 1264 1270 1329 1335 1386 1389 1412 1423 1426 1431 1441 1450 1457 1715 2738 2807 2818 2924 2947 2967 2982 3009 3014 3043 3048", "to_the_nearest_spectators_Å": ["H17–H(l) 2.49", "O6–H(l) 2.55", "H18–H(l) 2.69"], "structure_Å": "C1 0.00 0.00 6.40; H2 0.67 0.01 7.27; H3 0.44 -0.65 5.64; H4 -0.97 -0.40 6.73; C5 -0.11 1.41 5.86; O6 0.68 1.85 5.05; C7 -1.26 2.23 6.43; H8 -1.21 2.14 7.55; H9 -2.19 1.70 6.15; N10 -1.34 3.60 5.98; C11 -0.24 4.42 6.46; H12 -0.23 4.50 7.57; H13 0.72 3.99 6.13; H14 -0.33 5.43 6.04; C15 -2.63 4.19 6.33; H16 -2.78 4.26 7.43; H17 -2.69 5.21 5.91; H18 -3.44 3.60 5.89; H(l) -1.55 5.28 3.70; H(l) 1.14 2.21 2.56; H(l) -4.42 4.62 3.60"}, "notes": ["Some of the clean face's values are from a cell of another width.", "CH3N(CH3)CH2C(CH3)O* is bound differently on the clean face (C to 1 Ni; O to 2 Al; N to 1 Al), so the two faces' values are of unlike states."], "run_times": ["a search for a fragment's layers with the learned potential PET-MAD (283 atoms): 6,608 s on 16 vCPUs (AMD EPYC).", "anneals by molecular dynamics, and relaxations with a learned potential, and not DFT (188 atoms): 114 s on one shared H100.", "relaxations with a learned potential, and not DFT, 2 runs (188 to 206 atoms): 2 to 3 s each on one shared H100.", "rev-vdW-DF2 relaxation of a slab in our DFT code, 8 runs (188 to 206 atoms): 220 to 816 s each on 16 vCPUs (AMD EPYC).", "rev-vdW-DF2 single point on a slab in our DFT code, with a search for lower electronic states, 2 runs (188 atoms): 56 to 491 s each on 16 vCPUs (AMD EPYC).", "a search for a fragment's poses with the learned potential PET-MAD (130 atoms): 675 s on 16 vCPUs (AMD EPYC).", "a search for a fragment's poses among spectators with the learned potential PET-MAD (206 atoms): 1,152 s on 16 vCPUs (AMD EPYC).", "r²SCAN+rVV10 single point on a slab in our DFT code, with a search for lower electronic states (188 atoms): 586 s on 16 vCPUs (AMD EPYC).", "optB88-vdW single point on a slab in our DFT code, with a search for lower electronic states (188 atoms): 96 s on 16 vCPUs (AMD EPYC).", "RPBE single point on a slab in our DFT code, with a search for lower electronic states (188 atoms): 74 s on 16 vCPUs (AMD EPYC).", "rev-vdW-DF2 single point on a slab in our DFT code, with a search for lower electronic states (206 atoms): 371 s on 32 vCPUs (AMD EPYC).", "rev-vdW-DF2 force constants of an adsorbate by finite differences in our DFT code, 3 runs (206 atoms): 1,731 to 2,671 s each on 16 vCPUs (Intel Xeon).", "r²SCAN+rVV10 single point on a slab in our DFT code, with a search for lower electronic states (206 atoms): 232 s on 32 vCPUs (AMD EPYC).", "optB88-vdW single point on a slab in our DFT code, with a search for lower electronic states (206 atoms): 54 s on 32 vCPUs (AMD EPYC).", "RPBE single point on a slab in our DFT code, with a search for lower electronic states (206 atoms): 69 s on 32 vCPUs (AMD EPYC)."]}